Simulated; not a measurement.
{"formula": "LaRh6Sn3Si", "space_group": "P-6m2", "property": "relaxed structure and formation energy", "method": {"name": "r²SCAN", "program": "dft", "known_error": "On alloys and other crystals with few anions or none in our tests, it missed measured formation enthalpies by 0.05 eV per atom and volumes by 1.5% on average. Its competing phases and elements may have used any of our builds. Put on one zero, their energies agreed within 0.13 meV per atom in nine of ten, but about one magnetic run in fifty ended in another state."}, "notes": ["A learned potential took the relaxation's first steps, and DFT finished it. No distortion of lower symmetry was looked for, except any that an order of spins or orbitals brings, so the crystal may be unstable against one.", "The values with spin–orbit coupling rest on a further run, with no atom moved. All the others leave it out.", "The hull is built from a list of measured and predicted phases of these elements, in the same method. Most of those were relaxed by a learned potential and then loosely by DFT, which in a few left the potential's cell as it was.", "In our tests the cohesive energies of 22 transition metals missed by 0.4 eV per atom on average, and a compound carries its elements' errors in proportion.", "The states at the Fermi level are averaged over about 0.1 eV.", "A label such as Rh1 counts that element's sites, in the structure's order.", "The formation energy is relative to double hcp La, fcc Rh, grey Sn and diamond Si.", "Our list of phases has no other structure of this formula, so none was compared.", "r²SCAN puts grey tin, the reference for Sn, about 0.1 eV per atom too far below white tin, the metal (against the real difference in Mehl et al., arXiv:2010.07168). So a metal's formation energy can be about 0.1 eV too high for each Sn atom, as our fit to measured intermetallics also finds, with a wide scatter. That changes its energy above the hull only where elemental Sn is a competing phase."], "values": {"formation_energy_eV_per_atom": -0.719, "energy_above_hull_meV_per_atom": 0, "cohesive_energy_eV_per_atom": 5.36, "band_gap_eV": 0.0, "states_at_fermi_level_per_eV_per_atom": 0.47, "unenhanced_sommerfeld_coefficient_mJ_per_K2_per_mol_of_atoms": 1.1, "density_g_per_cm3": 9.88, "volume_Å3_per_atom": 17.43, "magnetic_order": "none", "formation_energy_with_spin_orbit_eV_per_atom": -0.716, "band_gap_with_spin_orbit_eV": 0.0, "states_at_fermi_level_with_spin_orbit_per_eV_per_atom": 0.47, "dimensions_of_bonding": 3, "is_polar": false, "nearest_neighbours_Å": {"Rh–Si": 2.42, "Rh–Sn": 2.64, "La–Sn": 3.23}, "neighbours": {"La": "6 Sn at 3.23 Å, 12 Rh (6 at 3.37 and 6 at 3.74 Å) and 2 La at 3.98 Å", "Rh1": "1 Si at 2.42 Å, 4 Sn at 2.70 Å and 4 Rh at 2.91 Å", "Rh2": "2 Si at 2.54 Å, 2 Sn at 2.64 Å, 6 Rh (2 at 2.75 and 4 at 2.91 Å) and 2 La at 3.37 Å", "Sn": "6 Rh (2 at 2.64 and 4 at 2.70 Å), 2 Sn at 3.05 Å and 2 La at 3.23 Å", "Si": "9 Rh (3 at 2.42 and 6 at 2.54 Å)"}, "shortest_distances_of_other_pairs_Å": {"Si–Si": 3.98}, "lowest_mixture_of_other_formulas": [{"formula": "LaRh3Sn2", "space_group": "P6mm", "share_of_atoms": 0.39, "formation_energy_eV_per_atom": -0.762, "structure_is_by_analogy": true}, {"formula": "La2Rh12Si7", "space_group": "P-3", "share_of_atoms": 0.273, "formation_energy_eV_per_atom": -0.989, "structure_is_from": "Alexandria"}, {"formula": "RhSn", "space_group": "Pnma", "share_of_atoms": 0.182, "formation_energy_eV_per_atom": -0.488, "structure_is_by_analogy": true}, {"formula": "Rh2Sn", "space_group": "Pnma", "share_of_atoms": 0.156, "formation_energy_eV_per_atom": -0.373, "structure_is_from": "the Materials Project"}], "energy_above_that_mixture_meV_per_atom": -5}, "structure": {"cell": {"a": 7.463, "c": 3.976}, "sites": [["La", "1a", 0, 0, 0], ["Rh", "3j", 0.5205, 0.4795, 0], ["Rh", "3k", 0.2106, 0.7894, 0.5], ["Sn", "3k", 0.8028, 0.1972, 0.5], ["Si", "1c", "1/3", "2/3", 0]], "relaxed_in": "r²SCAN", "before_relaxation": {"source": "a guess, made by putting other elements into another crystal's structure, and relaxing or resizing it with learned potentials", "space_group": "P-6m2", "cell": {"a": 7.425, "c": 3.997}, "sites": [["La", "1a", 0, 0, 0], ["Rh", "3j", 0.5203, 0.4797, 0], ["Rh", "3k", 0.2108, 0.7892, 0.5], ["Sn", "3k", 0.8034, 0.1966, 0.5], ["Si", "1c", "1/3", "2/3", 0]]}}, "notes_on_the_results": {"notes": ["The RhSn in the mixture lies 27 meV per atom below a measured form, which is in space group P2_13 (COD 1538742).", "The relaxed crystal is itself among the listed phases, one built by analogy with a form of LaRh₆Ge₃Si.", "No lower state came from starting with parallel spins."]}, "run_times": {"relaxation_and_ground_state": ["The learned potential PET-MAD, first guess at the structure, which DFT may not use (11 atoms): 11 s on 4 vCPUs (AMD EPYC).", "r²SCAN single point, 5 runs (11 atoms): from 20 s (225 k-points, light settings) to 52 s (637 k-points) on 4 vCPUs (AMD EPYC), summing to 3.0 min.", "r²SCAN relaxation (11 atoms, 250 k-points, 5 steps): 9 s on 16 vCPUs (AMD EPYC).", "r²SCAN single point with band energies (11 atoms, 270 k-points, bands at 128 k-points): 13 s on 16 vCPUs (AMD EPYC).", "r²SCAN single point with density of states (11 atoms, 128 k-points, 1,024-point k-mesh for the density of states): 45 s on 4 vCPUs (AMD EPYC).", "r²SCAN+SOC single point with density of states (11 atoms, 128 k-points, 1,024-point k-mesh for the density of states): 37 s on 16 vCPUs (AMD EPYC).", "Together these used 32 vCPU-minutes."]}}